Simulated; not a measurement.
{"formula": "SnS", "space_group": "I4/m", "property": "Mössbauer parameters", "of": {"nucleus": "119Sn"}, "method": {"name": "r²SCAN+rVV10", "program": "dft", "known_error": "In our tests its isomer shifts missed 27 measured ones by 0.12 mm/s on average, and its splittings were typically a quarter off, and too large for tin(II)."}, "notes": ["The parameters are for atoms at rest. Velocities are for the γ ray of 23.87 keV. The splitting has the sign of eQVzz, for the excited level's tabulated quadrupole moment Q of −132 mb (Stone, IAEA, INDC(NDS)-0833, 2021).", "The isomer shift is against CaSnO₃ or SnO₂, from the density at the nucleus by a straight line that is fitted to the measured shifts of 27 sites. How well it ranks similar crystals hasn't been tested.", "Spin–orbit coupling is left out, which can move the gradients at and beside Sn. In our tests it moved some heavy elements' by next to nothing, and Bi's in Bi₂Se₃ by over half."], "caution": "The crystal's structure or ground state is in some doubt; see the notes after the results.", "values": {"sites": {"Sn": {"isomer_shift_mm_per_s": 3.12, "quadrupole_splitting_mm_per_s": 1.41, "Vzz_1e21_V_per_m2": -15.8, "asymmetry": 0.68, "Vzz_axis": "at right angles to c"}}}, "structure": {"cell": {"a": 11.189, "c": 3.728}, "sites": [["Sn", "8h", 0.1028, 0.2187, 0], ["S", "8h", 0.1359, 0.6634, 0]], "relaxed_in": "r²SCAN+rVV10", "starting_structure": "a calculated one from the Alexandria database"}, "ground_state": {"method": "r²SCAN+rVV10", "program": "dft", "energy_above_hull_meV_per_atom": 112, "magnetic_order": "none"}, "notes_on_the_results": {"notes": ["By Löwdin's projections, Sn's valence shell holds 1.75 s and 1.82 p electrons, of which the p orbital along the axis of Vzz holds 0.75 electrons, and the two across it 0.54 each on average. These counts move charge from anions to cations, so they compare only between sites with like neighbours, and to about 0.03 electron. In our tests such counts followed large changes of a gradient, but not always those of about 10%. In a few test crystals an s electron was worth about +3.6 mm/s of shift, and a p electron −0.4.", "The remaining notes are on the crystal's structure and ground state.", "The crystal lies 112 meV per atom above another structure of this formula, a measured one (COD 8104281) in space group Pnma.", "At its size, the gap in r²SCAN+rVV10 is typically 20 to 40% too narrow, by our tests, and can be under half the real one."]}, "run_times": {"this_property": ["r²SCAN+rVV10 single point with electric field gradients (8 atoms, 160 k-points): 21 s on 4 vCPUs (Intel Xeon).", "r²SCAN+rVV10 single point (8 atoms, 160 k-points): 19 s on 4 vCPUs (Intel Xeon).", "Together these used 2.7 vCPU-minutes."]}}